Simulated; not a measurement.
{"formula": "Tl3VCl6", "space_group": "P2_1/c", "property": "magnetic ground state among collinear orders", "method": {"name": "r²SCAN+U+rVV10 (U = 1 eV on V)", "program": "dft", "known_error": "On oxides and halides with a U in our tests, it told rightly whether a magnet has a net moment or is an antiferromagnet in 158 of 184, missed measured ordered moments by 0.3 μB on average, and gave an order to 10 of 11 that really have none. Its competing phases and elements may have used any of our builds. Put on one zero, their energies agreed within 0.13 meV per atom in nine of ten, but about one magnetic run in fifty ended in another state."}, "notes": ["The moments are spins alone, and a site's is that within a sphere whose radius is about 0.4 of its atom's shortest bond.", "The values with spin–orbit coupling rest on a further run, with no atom moved and the spins started along c. All the others leave it out.", "In our tests on five chlorides and bromides, the gap in r²SCAN with a U was up to 1.5 eV too narrow."], "caution": "Some of these results are doubtful; see the notes after them.", "values": {"magnetic_order": "ferromagnetic", "kind_of_order_is_decided_in_this_method": false, "net_moment_μB_per_formula_unit": 2.0, "magnetisation_T": 0.083, "site_moments_μB": {"V": 1.76}, "with_spin_orbit": {"sizes_of_spin_moments_μB": {"V": 1.76}, "net_spin_moment_μB_per_formula_unit": 2.0}, "without_it_on_the_same_k_points": {"sizes_of_spin_moments_μB": {"V": 1.76}, "net_spin_moment_μB_per_formula_unit": 2.0}, "list_of_orders": [{"order": "parallel spins", "energy_meV_per_magnetic_atom": 0}, {"order": "spins opposed in none of the V–V pairs at 6.81 Å and half at 7.15 Å", "energy_meV_per_magnetic_atom": 0.1}, {"order": "spins opposed in all of the V–V pairs at 6.81 Å and half at 7.15 Å", "energy_meV_per_magnetic_atom": 0.2}, {"order": "spins opposed in none of the V–V pairs at 6.81 Å and all at 7.15 Å", "energy_meV_per_magnetic_atom": 0.2}]}, "structure": {"cell": {"a": 6.808, "b": 8.02, "c": 11.843, "beta": 120.17}, "sites": [["Tl", "2a", 0, 0, 0], ["Tl", "4e", 0.2012, 0.084, 0.7486], ["V", "2d", 0.5, 0, 0.5], ["Cl", "4e", 0.1689, 0.1483, 0.4673], ["Cl", "4e", 0.2944, 0.7422, 0.4362], ["Cl", "4e", 0.4006, 0.0532, 0.2784]], "relaxed_in": "r²SCAN+U+rVV10 (U = 1 eV on V)", "starting_structure": "a calculated one from the Alexandria database"}, "ground_state": {"method": "r²SCAN+U+rVV10", "program": "dft", "energy_above_hull_meV_per_atom": 19}, "notes_on_the_results": {"notes": ["By their coarse meshes of k-points, the list's energies can be several meV off.", "The lowest orders that were compared lie within 1 meV per magnetic atom of each other, so in this method the crystal would order only below about 10 K, if at all, unless other pairs of spins couple more strongly.", "The magnetic order is undecided, since the lowest states are too close to rank with confidence. One of them has opposed spins and no net moment, and the values are for another.", "This is the lowest state found from 12 collinear starts. The list's distances and energies, per V, are from rougher runs with fewer k-points, on the structure relaxed from parallel spins. The gap depends on the order: in r²SCAN+U+rVV10 and on the same k-points, another state, with opposed spins and no net moment, has a gap that is 0.17 eV wider. In the rougher runs, an opposed order at +0.2 meV per V has a gap in r²SCAN+U+rVV10 that is 0.23 eV wider than parallel spins'. The list leaves out further states, from +0.2 up.", "The electrons with a U may settle in several states, and this is the lowest that a search found in this cell."]}}